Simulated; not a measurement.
{"formula": "ZnV3O(PO4)3", "space_group": "P2_1", "property": "Bader charges", "method": {"name": "r²SCAN+U (U = 1 eV on V), with Bader's analysis of the density", "program": "our DFT code", "known_error": "In our tests on over 100 crystals, our DFT code's and VASP's mean charges of an element differed by 0.01 e in the median, and by about 0.3 e at most, in perchlorates, where our DFT code's match a calculation with all the electrons."}, "notes": ["Sites are numbered by element in the order of the structure's list, and are given only where an element's atoms differ by 0.05 e or more.", "A Bader charge is not an oxidation state: in a salt it's usually smaller, and in an alloy it also counts how the atoms share the space.", "Our own script averages the atoms' charges, and gives any maximum of the density on a bond between two like atoms of a non-metal or metalloid to those atoms.", "The remaining notes are on the crystal's structure and ground state.", "In our tests on oxides, the gap in r²SCAN with a U missed measured ones by 0.5 eV on average, and was about as often too wide as too narrow.", "r²SCAN+U can choose the wrong magnetic order, or give one to a crystal that really has none.", "With a U, an order of the d orbitals can distort a crystal far more than it really does."], "caution": "The crystal's structure or ground state is in some doubt; see the notes after the results.", "values": {"mean_charges_e": {"Zn": 1.46, "V": 2.02, "P": 3.89, "O": -1.48}, "charges_of_unlike_sites_e": {"V1": 2.03, "V2": 2.06, "V3": 1.98, "O1": -1.49, "O2": -1.49, "O3": -1.49, "O4": -1.5, "O5": -1.5, "O6": -1.48, "O7": -1.48, "O8": -1.54, "O9": -1.5, "O10": -1.5, "O11": -1.23, "O12": -1.52, "O13": -1.46}, "mean_basin_volumes_Å3": {"Zn": 11.5, "V": 8.4, "P": 2.8, "O": 14.9}}, "structure": {"cell": {"a": 7.328, "b": 6.245, "c": 10.702, "beta": 100.54}, "sites": [["Zn", "2a", 0.1127, 0, 0.1366], ["V", "2a", 0.1361, 0.0035, 0.7988], ["V", "2a", 0.2722, 0.5051, 0.4485], ["V", "2a", 0.4994, 0.2559, 0.0004], ["P", "2a", 0.1946, 0.5052, 0.1253], ["P", "2a", 0.2233, 0.5042, 0.7697], ["P", "2a", 0.2756, 0.0045, 0.5202], ["O", "2a", 0.0041, 0.0005, 0.9562], ["O", "2a", 0.0954, 0.6903, 0.7972], ["O", "2a", 0.0972, 0.3173, 0.7982], ["O", "2a", 0.1536, 0.508, 0.2595], ["O", "2a", 0.1576, 0.0048, 0.624], ["O", "2a", 0.2269, 0.2021, 0.4357], ["O", "2a", 0.2266, 0.8081, 0.4349], ["O", "2a", 0.2764, 0.5046, 0.6416], ["O", "2a", 0.2893, 0.7181, 0.1004], ["O", "2a", 0.2931, 0.2944, 0.1027], ["O", "2a", 0.373, 0.0087, 0.9107], ["O", "2a", 0.3976, 0.5054, 0.8772], ["O", "2a", 0.4828, 0.0047, 0.5825]], "relaxed_in": "r²SCAN+U (U = 1 eV on V)", "starting_structure": "a calculated one from the Materials Project"}, "ground_state": {"method": "r²SCAN+U", "program": "our DFT code", "energy_above_hull_meV_per_atom": 68, "magnetic_order": "ferromagnetic", "kind_of_order_is_decided_in_this_method": false}, "notes_on_the_results": {"notes": ["The remaining notes are on the crystal's structure and ground state.", "The crystal's relaxation began in space group P2_1/m with 40 atoms in the primitive cell, and didn't keep that symmetry.", "The magnetic order is undecided, since the lowest states are too close to rank with confidence.", "The gap depends on the order: in r²SCAN+U and on the same k-points, another state, with opposed spins and no net moment, has a gap that is 0.05 eV wider."]}, "run_times": {"this_property": ["Our DFT code, r²SCAN+U single point with Bader charges (40 atoms, 80 k-points, spin-polarised): 2.8 min on 16 vCPUs (AMD EPYC)."]}}